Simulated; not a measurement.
{"formula": "CaB2C2", "space_group": "I4/mcm", "property": "point defect", "of": {"defect": "Gd on Ca's site"}, "method": {"name": "HSE06 supercell at one k-point, with the atoms held where r²SCAN left them after a search in PBEsol, and corrected for its size, with the 4f electrons of Gd held in the core, as many as Gd³⁺ has", "program": "VASP 6.6.1, with our DFT code for the band gap and the permittivities, and pydefect 0.10.1 for the correction", "known_error": "This sort of defect wasn't checked systematically, but donors' levels deeper than 0.1 eV were 0.3 eV from measured ones on average, and anion vacancies' 0.5 eV; any level at which the 4f shell of Gd gains or loses an electron is missing, and so is any charge that needs one."}, "notes": ["Charges from +1 to −1 were calculated, in a supercell of 80 atoms whose images lie 10.6 Å apart. There, at one mean-value k-point, away from Γ, VASP relaxed eight defect structures with PBEsol, and then, with r²SCAN, the best at each charge that the defect held. A relaxation stops, often at its first step in the second functional, once it is predicted to gain under 4 meV more in the first or 8 meV in the second, and that gain is counted. One that runs out of steps may have up to 50 meV left. The size correction (after Kumagai and Oba) uses a static permittivity of 16 to 20 by axis.", "Only the nearest neighbours are listed, so longer bonds may be left out.", "A shallow level's depth isn't the hybrid's own, since the model takes its mass and permittivity from the study in r²SCAN."], "caution": "Some of these results are doubtful; see the notes after them.", "values": {"host_band_gap_eV": 1.0, "stable_charges": [1, 0], "transition_levels": [{"charges": "+1/0", "above_valence_band_eV": 0.97, "below_conduction_band_eV": 0.03, "kind": "shallow donor"}]}, "structure": {"cell": {"a": 5.346, "c": 7.391}, "sites": [["Ca", "4a", 0, 0, 0.25], ["B", "8h", 0.1385, 0.6385, 0], ["C", "8h", 0.3404, 0.8404, 0]], "relaxed_in": "r²SCAN", "starting_structure": "a calculated one from the Materials Project"}, "ground_state": {"method": "r²SCAN", "program": "our DFT code", "energy_above_hull_meV_per_atom": 0, "magnetic_order": "none"}, "notes_on_the_results": {"notes": ["VASP then ran HSE06 on two of the defect's structures and on the perfect cell, with the atoms held. Those are the states that were stable in r²SCAN or might become so, and the hybrid hasn't tested any other charge. The valence-band top is the perfect cell's highest level, moved by r²SCAN's step from its k-point to the true top, and the gap of 1.0 eV is HSE06's by our DFT code.", "As the Fermi level rises through the gap, the defect's charge goes from +1 to 0. (+1/0) is shallow: no deeper state of its electron was found, and a hydrogen-like model with a calculated band mass of 0.64 free-electron masses binds it by roughly 0.025 eV. No negative state was found to be stable in the gap.", "Counting from the valence-band top, the study from r²SCAN's energies, in the same gap, has (+1/0) shallow, about 0.025 eV from the conduction-band bottom by a hydrogen-like model.", "At a charge of +1, it has 8 C at 2.69 Å and 8 B at 2.77 Å, where Ca had 8 C at 2.73 Å and 8 B at 2.77 Å.", "In HSE06 some of the charge is in a band at a charge of 0, so that state is left out.", "The 4f electrons of Gd are held in the core, so any band edge, level or trapping that they would bring is left out. At a charge of −1 the extra electrons spread widely from each of the search's usual starting structures that settled in PBEsol, whose conduction band lies too low. So four distorted starting structures were relaxed again at a k-point where that band lies 0.34 eV higher. None gave a settled structure with those electrons localised in the gap. A DX centre isn't ruled out.", "These further numbers aren't settled. A state at a charge of 0 isn't counted, since some of the charge is in a band. If it is counted, then by HSE06's own states, at +1 and 0, (+1/0) lies 0.11 eV inside the conduction band. The energy of so spread an electron depends on the cell. At its one k-point, the perfect crystal's lowest empty level lies 0.49 eV above the conduction-band bottom, and the electron gains up to 0.15 eV by exchange with itself.", "The remaining notes are on the crystal's structure and ground state.", "At its size, the gap in r²SCAN is typically 20 to 40% too narrow, by our tests, and can be under half the real one."]}, "run_times": {"this_property": ["Our DFT code, r²SCAN single point (10 atoms, 5×5×5 k-mesh): 6 s on 4 vCPUs (AMD EPYC).", "Our DFT code, HSE06 single point with band energies (10 atoms, 5×5×5 k-mesh, bands at 6 k-points): 40 s on 16 vCPUs (AMD EPYC).", "Our DFT code, r²SCAN single point with band energies (10 atoms, 6×6×6 k-mesh, bands at 4 k-points): 8 s on 4 vCPUs (AMD EPYC).", "Our DFT code, r²SCAN DFPT Γ-point phonons, permittivity and Born charges with their ground state (10 atoms, 192 k-points, 9×9×9 k-mesh for the density and further k-points of its own for the field's response): 22 s on 16 vCPUs (AMD EPYC).", "pydefect, finite-size charge corrections, 8 runs: 2 to 3 s each on 4 vCPUs (AMD EPYC), summing to 18 s.", "Its runs, timed or not, include those on the perfect crystal, and the semilocal search for the defect's structures."]}}